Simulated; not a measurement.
{"formula": "La2InSn", "space_group": "Amm2", "property": "a calculation that gave no result", "of": {"calculation": "magnetocrystalline anisotropy", "settings": {"functional": "r2SCAN", "self-consistent": false}}, "method": {"name": "magnetocrystalline anisotropy, for the crystal as relaxed in r²SCAN", "program": "dft"}, "notes": ["The remaining notes are on the crystal's structure and ground state.", "r²SCAN can give a metal moments that are too large, or that the real one lacks, and can choose the wrong order."], "structure": {"cell": {"a": 4.515, "b": 4.8, "c": 12.073}, "sites": [["La", "2a", 0, 0, 0], ["La", "2b", 0.5, 0, 0.279], ["In", "2a", 0, 0, 0.7191], ["Sn", "2b", 0.5, 0, 0.561]], "relaxed_in": "r²SCAN", "starting_structure": "a calculated one from the Alexandria database"}, "ground_state": {"method": "r²SCAN", "program": "dft", "energy_above_hull_meV_per_atom": 9, "magnetic_order": "ferromagnetic", "kind_of_order_is_decided_in_this_method": false}, "notes_on_the_results": {"notes": ["The anisotropy is not settled, since the spins' response to spin–orbit coupling could not be solved."]}, "run_times": {"this_calculation": ["r²SCAN single point with force-theorem magnetic anisotropy, stopped by an error (4 atoms, 288 k-points, spin-polarised): 36 s on 16 vCPUs (AMD EPYC)."]}}